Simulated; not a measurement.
{"formula": "Sc3Hf5As8", "space_group": "R-3m", "property": "optical response and colour of a metal", "method": {"name": "r²SCAN", "program": "dft", "known_error": "In our tests on 21 metals, its reflectance near 633 nm missed the measured one by 4 percentage points in the median, but by 19 to 28 in copper, TiN and AuAl₂, and in an earlier test by 38 in VN."}, "notes": ["The spectrum is that of independent particles, without local fields or spin–orbit coupling. The free electrons' damping isn't calculated, but taken as 0.1 eV. The transitions between bands are smeared by 0.1 eV, and their lifetimes, which would smooth peaks and dips, are left out.", "A reflectance is a flat surface's at normal incidence, and the colour is that of its mirror reflection in daylight. They and ε are means over polarisations. The film is free-standing and has that mean ε, and the sunlight is AM1.5G. The sphere is far smaller than the wavelength, and a value for a range is a mean over photon energy. The dip is the lowest clear local minimum from 390 to 750 nm, and its place is only rough.", "The lowest plasmon is taken as the first energy at which ε₁ rises through zero with an ε₂ under 2, or under 5 if that zero is sharp. The strongest peak of energy loss can lie far higher. Over 8 eV ε₁ often grazes zero, so the plasmon can be many eV wide, and another zero could have counted. Its energy hasn't been tested against measurement."], "structure": {"cell": {"a": 7.657, "c": 18.813}, "sites": [["Sc", "9d", 0.5, 0, 0.5], ["Hf", "3a", 0, 0, 0], ["Hf", "3b", 0, 0, 0.5], ["Hf", "9e", 0.5, 0, 0], ["As", "6c", 0, 0, 0.2505], ["As", "18h", 0.1664, 0.8336, 0.5836]], "relaxed_in": "r²SCAN", "starting_structure": "a calculated one from the Alexandria database"}, "values": {"unscreened_plasma_energy_of_free_electrons_eV": 4.81, "least_unscreened_plasma_energy_over_polarisations_eV": 4.67, "polarisation_of_plasmon_and_onset": "none, as they are those of the mean ε", "lowest_plasmon_eV": 18.92, "interband_onset_eV": null, "reflectance_percent": {"450 nm": 38, "550 nm": 35, "633 nm": 33, "650 nm": 33}, "permittivity_at_633_nm": {"ε1": 5.0, "ε2": 8.6}, "dip_in_reflectance": {"wavelength_nm": 690, "reflectance_percent": 32}, "interband_ε2": {"0.5 eV": 26, "0.75 eV": 10, "1 eV": 7.1, "1.25 eV": 6.5, "1.5 eV": 6.5, "2 eV": 8.6, "3 eV": 10, "5 eV": 11}, "colour_CIELAB": {"L*": 66, "a*": 0, "b*": -3, "C*": 3}, "sunlight_absorbed_by_an_opaque_piece_percent": 50, "daylight_through_a_10_nm_film_percent": 41, "width_of_hyperbolic_range_eV": 0.0, "absorption_of_a_small_sphere_in_water_um2_per_um3": {"400 to 700 nm": 15, "700 to 1350 nm": 13}, "mean_interband_ε2_from_800_to_2500_nm": 9.3}, "ground_state": {"method": "r²SCAN", "program": "dft", "energy_above_hull_meV_per_atom": 27, "magnetic_order": "none"}, "notes_on_the_results": {"notes": ["The free electrons' plasma energy is 4.81 eV (4.9 across c and 4.7 along c). The mean ε₁ first rises through zero at 1.55 eV, but with an ε₂ of 7.2 that is too damped to count as a plasmon. The lowest zero that is sharp, or has little loss, is the plasmon at 18.92 eV.", "Up to 8 eV, the mean ε₂ of the transitions between bands has a local peak of 12 at 3.9 eV. It is already over 1 at 0.3 eV, the lowest energy that is looked at, so no onset is given. A clear window, in which it stays under 1 just above the plasmon, is looked for only where the plasmon lies under 5 eV.", "Between 0.5 and 5 eV, a small sphere of it in water absorbs with its most prominent peak at 1.44 eV, where its cross-section for each volume is 21 μm² per μm³ and ε is −2.6 + 7.2i for the polarisation that absorbs most. By 5 eV that cross-section has risen further, to 41. The sphere's plasmon needs ε₁ near −3.5 and a small ε₂."]}, "run_times": {"this_property": ["r²SCAN single point with independent-particle optics (16 atoms, 6×6×6 k-mesh, 277 bands, k·p interpolation between the k-points): 7.0 min on 4 vCPUs (Intel Xeon)."]}}